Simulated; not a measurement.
{"formula": "EuNb2O6", "space_group": "Pnma", "property": "effective masses", "method": {"name": "r²SCAN without spin–orbit coupling or phonons, as the bare bands' conductivity masses, averaged over each edge's carriers at 300 K", "program": "The DFT code and BoltzTraP2 26.3.1", "known_error": "Our tests don't cover masses that fail their checks, or that are from a gap under 0.1 eV."}, "notes": ["Carrier masses, by BoltzTraP2 on the DFT code's bands in r²SCAN without spin–orbit coupling, whose gap is 0.06 eV. They are averaged over the carriers in all of a band edge's valleys at 300 K, with one relaxation time. Below, k is in the reciprocal axes of the conventional cell. The figures in these notes are only a guide, and aren't given as values.", "Values are capped at 50 mₑ. A heavier mass is only rough, and the interpolation's noise can make it far too light.", "r²SCAN puts europium's filled 4f states too high, so the holes here may be theirs where a real crystal's aren't.", "The remaining notes are on the crystal's structure and ground state.", "r²SCAN can make the volume of a compound of divalent Eu 5% too small.", "r²SCAN puts europium's filled 4f states too high, so the real gap may be much wider than r²SCAN's.", "r²SCAN can choose the wrong magnetic order, or give one to a crystal that really has none."], "caution": "Some of these results are doubtful; see the notes after them.", "structure": {"cell": {"a": 11.141, "b": 7.622, "c": 5.469}, "sites": [["Eu", "4c", 0.0426, 0.25, 0.0434], ["Nb", "8d", 0.1427, 0.5053, 0.5341], ["O", "4c", 0.1458, 0.25, 0.4574], ["O", "4c", 0.3747, 0.25, 0.1462], ["O", "8d", 0.0252, 0.5387, 0.2748], ["O", "8d", 0.2103, 0.0539, 0.8712]], "relaxed_in": "r²SCAN", "starting_structure": "a calculated one from the Materials Project"}, "values": {"electron_mass_mₑ": null, "hole_mass_mₑ": null}, "ground_state": {"method": "r²SCAN", "program": "dft", "energy_above_hull_meV_per_atom": 0, "magnetic_order": "antiferromagnetic"}, "notes_on_the_results": {"notes": ["Electrons, whose edge lies at Γ: 1.32 mₑ along b, 4.54 along a and 18.6 along c, with a harmonic mean of 2.92. Their density-of-states mass, with all bands and valleys, is 7.31 mₑ. At the edge's own wavevector, the next band of its spin lies 0.07 eV higher. Among the states within 0.1 eV of the edge, that vertical distance falls to zero.", "Holes, whose edge lies at a point near k = (0, 0.37, 0): 5.44 mₑ along b, 53 along a and 66 along c, with a harmonic mean of 13.8. Their density-of-states mass, with all bands and valleys, is 21.5 mₑ. At the edge's own wavevector, the next band of its spin lies 0.04 eV lower. Among the states within 0.1 eV of the edge, that vertical distance falls to zero.", "With a gap under 0.1 eV the masses are unsure, since a slight error in the levels could close it, or change a light mass greatly.", "The remaining notes are on the crystal's structure and ground state.", "The crystal's relaxation began in space group P2_1/c with 36 atoms in the primitive cell, and ended within 0.03 Å of the higher symmetry of space group Pnma.", "Learned potentials relaxed some other structures of this formula and put them higher, and DFT didn't calculate them, so one may still be lower."]}, "run_times": {"this_property": ["r²SCAN single point with band energies, 7 runs (36 atoms, 200 k-points, spin-polarised): from 2.1 min (bands at 2 k-points) to 8.3 min (bands at 320 k-points) on 16 vCPUs (AMD EPYC), summing to 36 min.", "BoltzTraP2, band interpolation and Boltzmann transport (36 atoms, 36 bands, 575 irreducible k-points): 38 s on 4 vCPUs (AMD EPYC).", "Together these used 9.8 vCPU-hours."]}}